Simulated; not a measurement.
{"formula": "Mg2Al4Si5O18", "space_group": "Cccm", "property": "point defect", "of": {"defect": "B on Si's site", "site": ["Si", "4a", 0, 0, 0.25]}, "method": {"name": "HSE06 supercell at one k-point, with the atoms held where r²SCAN left them after a search in PBEsol, and corrected for its size", "program": "VASP 6.6.1, with our DFT code for the band gap and the permittivities, and pydefect 0.10.1 for the correction", "known_error": "Only two deep acceptors' levels were checked, which were 0.06 and 0.13 eV deeper than measured; it binds localised holes less deeply than our study in r²SCAN, by up to 2 eV in the widest gaps."}, "notes": ["Charges from +1 to −1 were calculated, in a supercell of 116 atoms whose images lie 9.7 Å apart. There, at one mean-value k-point, away from Γ, VASP relaxed nine defect structures with PBEsol, and then, with r²SCAN, the best at each charge that the defect held. A relaxation stops, often at its first step in the second functional, once it is predicted to gain under 4 meV more in the first or 8 meV in the second, and that gain is counted. One that runs out of steps may have up to 50 meV left. The size correction (after Kumagai and Oba) uses a static permittivity of 4.4 to 5.0 by axis. Of three sites it is on the one that is lowest at a charge of −1, by 0.28 and 0.31 eV in PBEsol. Its other charges were started only there, and on another site its levels may differ.", "Only the nearest neighbours are listed, so longer bonds may be left out.", "The remaining notes are on the crystal's structure and ground state.", "The gap in r²SCAN is typically 20 to 30% too narrow, by our tests."], "caution": "Some of these results are doubtful; see the notes after them.", "structure": {"cell": {"a": 9.721, "b": 17.09, "c": 9.37}, "sites": [["Mg", "8h", 0, 0.1624, 0.25], ["Al", "8k", 0.25, 0.25, 0.25], ["Al", "8l", 0.1916, 0.0508, 0], ["Si", "4a", 0, 0, 0.25], ["Si", "8l", 0.0781, 0.3071, 0], ["Si", "8l", 0.2381, 0.6355, 0], ["O", "8l", 0.0797, 0.6648, 0], ["O", "8l", 0.1851, 0.3774, 0], ["O", "8l", 0.2499, 0.5435, 0], ["O", "16m", 0.0836, 0.0625, 0.1511], ["O", "16m", 0.1028, 0.2524, 0.1413], ["O", "16m", 0.189, 0.1737, 0.3584]], "relaxed_in": "r²SCAN", "starting_structure": "a calculated one from the Materials Project"}, "values": {"host_band_gap_eV": 6.72, "stable_charges": [0, -1], "further_charges_may_be_stable": true, "transition_levels": [{"charges": "0/-1", "above_valence_band_eV": 1.71, "below_conduction_band_eV": 5.01}]}, "ground_state": {"method": "r²SCAN", "program": "our DFT code", "energy_above_hull_meV_per_atom": 0, "magnetic_order": "none"}, "notes_on_the_results": {"notes": ["VASP then ran HSE06 on two of the defect's structures and on the perfect cell, with the atoms held. Those are the states that were stable in r²SCAN or might become so, and the hybrid hasn't tested any other charge. The valence-band top is the perfect cell's highest level, moved by r²SCAN's step from its k-point to the true top, and the gap of 6.7 eV is HSE06's by our DFT code.", "As the Fermi level rises through the gap, the defect's charge goes from 0 to −1. (0/−1) lies 1.71 eV above the valence-band top and 5.01 eV below the conduction-band bottom. No positive state was found to be stable in the gap (but no starting structure put a second hole into the first one's distortion).", "Counting from the valence-band top, the study from r²SCAN's energies, in the same gap, has (0/−1) at 2.82 eV. That study's energy at a charge of 0 isn't plain r²SCAN's, whose self-interaction tends to spread a carrier. The trapped hole's energy is taken from its orbital, as calculated in the same structure without that carrier.", "At a charge of −1, it has 4 O at 1.49 Å, where Si had 4 O at 1.63 Å. At a charge of 0, with one unpaired electron and 90% of the atoms' spin on two O, it has 4 O at 1.44 to 1.51 Å, where Si had 4 O at 1.63 Å.", "With self-interaction taken out, the study in r²SCAN traps a hole 2.82 eV from the valence-band top, at a charge of 0. Methods can differ by half an eV or more on such a carrier, even on one structure.", "HSE06 often makes so wide a gap too narrow, by a few tenths of an eV or, in the widest, by over 2 eV, so levels may lie further from one edge or both than is given, and one just inside the true gap may be missed.", "The remaining notes are on the crystal's structure and ground state.", "Learned potentials relaxed some other structures of this formula and put them higher, and DFT didn't calculate them, so one may still be lower."]}, "run_times": {"this_property": ["Our DFT code, r²SCAN single point (58 atoms, 16 k-points): 33 s on 4 vCPUs (AMD EPYC).", "Our DFT code, HSE06 single point with band energies (58 atoms, 8 k-points, bands at 1 k-point): 2.2 min on 32 vCPUs (AMD EPYC).", "Our DFT code, r²SCAN single point with band energies (58 atoms, 3×3×3 k-mesh, bands at 4 k-points): 15 s on 16 vCPUs (AMD EPYC).", "Our DFT code, r²SCAN DFPT Γ-point phonons, permittivity and Born charges with their ground state (58 atoms, 16 k-points, further k-points of its own for the field's response): 4.8 min on 16 vCPUs (AMD EPYC).", "pydefect, finite-size charge corrections, 15 runs: 3 to 5 s each on 4 vCPUs (AMD EPYC), summing to 54 s.", "Its runs, timed or not, include those on the perfect crystal, and the semilocal search for the defect's structures."]}}